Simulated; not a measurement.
{"formula": "Cu2CdGeTe3S", "space_group": "Cm", "property": "point defect", "of": {"defect": "Mg on Cu's site"}, "method": {"name": "HSE06 supercell at one k-point, with the atoms held where r²SCAN+rVV10 left them after a search in PBEsol, and corrected for its size", "program": "VASP 6.6.1, with our DFT code for the band gap and the permittivities, and pydefect 0.10.1 for the correction", "known_error": "Twenty donors' levels were 0.13 eV from measured ones on average, but the eight deeper than 0.1 eV were 0.3 off and the worst 1.2."}, "notes": ["Only the nearest neighbours are listed, so longer bonds may be left out.", "A shallow level's depth isn't the hybrid's own, since the model takes its mass and permittivity from the study in r²SCAN.", "The remaining notes are on the crystal's structure and ground state.", "The ground state's two gaps alone don't show whether spin–orbit coupling has inverted the bands.", "r²SCAN+rVV10 puts Cu's and Ag's filled d levels too high, so such a compound's gap is typically 0.6 to 1.1 eV too narrow, and can close."], "caution": "Some of these results are doubtful; see the notes after them.", "structure": {"cell": {"a": 8.445, "b": 8.477, "c": 7.086, "beta": 125.56}, "sites": [["Cu", "4b", 0, 0.2242, 0], ["Cd", "2a", 0.4713, 0, 0.4572], ["Ge", "2a", 0.0076, 0, 0.4664], ["Te", "2a", 0.6253, 0, 0.1921], ["Te", "4b", 0.1309, 0.2377, 0.7524], ["S", "2a", 0.0962, 0, 0.2144]], "relaxed_in": "r²SCAN+rVV10", "starting_structure": "a calculated one from the Open Quantum Materials Database"}, "values": {"host_band_gap_eV": 0.76, "stable_charges": [1, 0], "transition_levels": [{"charges": "+1/0", "above_valence_band_eV": 0.74, "below_conduction_band_eV": 0.02, "kind": "shallow donor"}]}, "ground_state": {"method": "r²SCAN+rVV10", "program": "our DFT code", "energy_above_hull_meV_per_atom": 34, "magnetic_order": "none"}, "notes_on_the_results": {"notes": ["Charges from +1 to −1 were calculated, in a supercell of 48 atoms whose images lie 11.0 Å apart. There, at one mean-value k-point, away from Γ, VASP relaxed ten defect structures with PBEsol, and then, with r²SCAN+rVV10, the best at each charge that the defect held. A relaxation stops, often at its first step in the second functional, once it is predicted to gain under 4 meV more in the first or 8 meV in the second, and that gain is counted. One that runs out of steps may have up to 50 meV left. The size correction (after Kumagai and Oba) uses a static permittivity of 12.4 to 13.9 by axis, from our DFT code's perturbation theory with r²SCAN. That functional gives this crystal a direct gap of only 0.28 eV, so the permittivity is a rough one, from a coarse k-mesh that avoids the points of high symmetry.", "VASP then ran HSE06 on two of the defect's structures and on the perfect cell, with the atoms held. Those are the states that were stable in r²SCAN or might become so, and the hybrid hasn't tested any other charge. The valence-band top is the perfect cell's highest level, moved by r²SCAN's step from its k-point to the true top, and the gap of 0.8 eV is HSE06's by our DFT code. These values leave out spin–orbit coupling, which narrows the ground state's gap by 0.08 eV.", "As the Fermi level rises through the gap, the defect's charge goes from +1 to 0. (+1/0) is shallow: no deeper state of its electron was found, and a hydrogen-like model with a calculated band mass of 0.23 free-electron masses binds it by roughly 0.018 eV. No negative state was found to be stable in the gap.", "Counting from the valence-band top, the study from r²SCAN+rVV10's energies, in the same gap, has (+1/0) shallow, about 0.018 eV from the conduction-band bottom by a hydrogen-like model.", "At a charge of +1, it has 1 S at 2.42 Å and 3 Te at 2.72 to 2.78 Å, where Cu had 1 S at 2.27 Å and 3 Te at 2.56 to 2.60 Å.", "In HSE06 some of the charge is in a band at a charge of 0, so that state is left out.", "At a charge of −1 the extra electrons spread widely from each of the search's usual starting structures that settled in PBEsol, whose conduction band lies too low. So four distorted starting structures were relaxed again at a k-point where that band lies 0.17 eV higher. None gave a settled structure with those electrons localised in the gap. A DX centre isn't ruled out.", "These further numbers aren't settled. A state at a charge of 0 isn't counted, since some of the charge is in a band. If it is counted, then by HSE06's own states, at +1 and 0, (+1/0) lies 0.48 eV inside the conduction band. The energy of so spread an electron depends on the cell. At its one k-point, the perfect crystal's lowest empty level lies 0.66 eV above the conduction-band bottom, and the electron gains up to 0.11 eV by exchange with itself."]}, "run_times": {"this_property": ["Our DFT code, r²SCAN single point, 2 runs (8 atoms): 8 s (48 k-points) and 20 s (200 k-points) on 4 vCPUs (AMD EPYC).", "Our DFT code, r²SCAN single point with band energies (8 atoms, 120 k-points, bands at 172 k-points): 15 s on 16 vCPUs (AMD EPYC).", "Our DFT code, r²SCAN single point with band energies, 2 runs (8 atoms): 13 s (120 k-points, bands at 10 k-points) and 16 s (100 k-points, bands at 4 k-points) on 4 vCPUs.", "Our DFT code, HSE06 single point with band energies, 2 runs (8 atoms, 75 k-points): 62 s (bands at 3 k-points) and 2.4 min (bands at 5 k-points) on 16 vCPUs.", "Our DFT code, HSE06 single point (8 atoms, 75 k-points): 70 s on 16 vCPUs (AMD EPYC).", "Our DFT code, r²SCAN DFPT permittivity and Born charges with their ground state (8 atoms, 45 k-points): 10 min on 4 vCPUs (Intel Xeon 6975P-C).", "Our DFT code, r²SCAN DFPT Γ-point phonons with their ground state (8 atoms, 45 k-points): 47 min on 4 vCPUs (Intel Xeon 6975P-C).", "pydefect, finite-size charge corrections, 10 runs: 2 s each on 4 vCPUs, summing to 20 s.", "Its runs, timed or not, include those on the perfect crystal, and the semilocal search for the defect's structures."]}}